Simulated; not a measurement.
{"formula": "MgZr(SO4)3", "space_group": "R3c", "property": "elastic stiffness", "method": {"name": "r²SCAN, from the stresses under small strains with the atoms relaxed, at 0 K", "program": "dft", "known_error": "In our tests of r²SCAN on semiconductors and insulators without moments, the bulk modulus was typically 6% from the measured one (167 crystals), and the shear modulus 4%, mostly too high (57)."}, "notes": ["The remaining notes are on the crystal's structure and ground state.", "The gap in r²SCAN is typically 20 to 30% too narrow, by our tests."], "caution": "Some of these results are doubtful; see the notes after them.", "values": {"bulk_modulus_GPa": null, "shear_modulus_GPa": null, "young_modulus_GPa": null, "poisson_ratio": null, "elastically_stable": null, "elastic_constants_GPa": null, "density_g_per_cm3": 2.7}, "structure": {"cell": {"a": 8.748, "c": 22.494}, "sites": [["Mg", "6a", 0, 0, -0.001], ["Zr", "6a", 0, 0, 0.2116], ["S", "18b", 0.0112, 0.2922, 0.1026], ["O", "18b", 0.0264, 0.2077, 0.7625], ["O", "18b", 0.0325, 0.2071, 0.0507], ["O", "18b", 0.1548, 0.4639, 0.8232], ["O", "18b", 0.1613, 0.4651, 0.1124]], "relaxed_in": "r²SCAN", "starting_structure": "a calculated one from the Materials Project"}, "ground_state": {"method": "r²SCAN", "program": "dft", "energy_above_hull_meV_per_atom": 0, "magnetic_order": "none"}, "notes_on_the_results": {"notes": ["Two cells with opposite strains lie on average 0.06 meV per atom lower than they would if their stress were linear in the strain, so the stresses give no reliable elastic constants. That happens where the structure is a shallow saddle at 0 K, so that a small strain of either sign tips its atoms off their places.", "A linear fit to the stresses all the same gives, in GPa, C₁₁ = 132, C₁₂ = 56.0, C₁₃ = 45.9, C₃₃ = 44.0, C₄₄ = 32.7, C₁₄ = −7.3 (atoms relaxed under strains of about 1%, x along a and y in the plane of a and b). Hill's mean of those gives a bulk modulus of 55.6 GPa and a shear modulus of 27.2 GPa. These numbers may be far off, and don't count as results."]}, "run_times": {"this_property": ["r²SCAN relaxation in a fixed cell for the elastic constants, 5 runs (34 atoms, 50 k-points): from 19 s (4 steps) to 1.8 min (16 steps) on 16 vCPUs (AMD EPYC), summing to 5.0 min."]}}